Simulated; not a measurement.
{"formula": "C", "crystal": "diamond", "space_group": "Fd-3m", "property": "how much a point defect lowers the lattice thermal conductivity", "of": {"defect": "In on C's site", "site": "8a (0.125, 0.125, 0.125)", "charge": -1, "unpaired_electrons": 0, "guest's_distance_from_that_site_in_r²SCAN_Å": 0.0, "masses_amu": {"In": 114.8, "C": 12.0}, "1e20_per_cm3_as_percent_of_the_atoms": 0.056}, "series": ["Defects on C's site in diamond, at a charge of −1, as scatterers of heat", "In on C's site in diamond, at each charge, as a scatterer of heat", "In on C's site in different crystals, at a charge of −1, as a scatterer of heat"], "method": {"programs": "VASP 6.6.1 for the forces, phono3py 4.13 for three-phonon scattering and the Boltzmann equation, FourPhonon 1.3 for four-phonon scattering, and our own scripts for the sum over the three lowest branches, isotope scattering (by Tamura's formula), relaxations, force constants and T-matrix", "steps": ["The defect's spin and starting structure were taken from a separate search of ours in VASP, among several structures. By that search's energies in r²SCAN, set against HSE06's band edges, this is its stable charge for Fermi levels from 1.84 to 5.3 eV above the valence-band top, in a gap of 5.3 eV.", "It was relaxed in r²SCAN in supercells of 64 and 216 sites, and from r²SCAN's structure in HSE06 and in PBEsol in 64, each at that method's own lattice constants, in a uniform background charge. Since one k-point can distort a defect in the small supercell, r²SCAN relaxed it there with 4 symmetric ones, and the force that one alone then leaves was taken out of the other two methods' relaxations. Its distances and stretching constants are given for the large supercell in r²SCAN, and for the small one in the other two.", "In each of those, force constants were calculated for the guest and its first neighbours, and for any far-moved or spin-bearing atoms and their neighbours, by moves of ±0.02 Å, with symmetry used for equivalent atoms. HSE06 and PBEsol take the change from the small supercell to the large one from r²SCAN. Further out, to about 7 Å, the change in the force constants comes from the defect's strain and the pure crystal's third-order constants.", "Each phonon's rate of scattering is the T-matrix's, which holds to all orders for one defect in an endless crystal (after Mingo and others, 2010). It's averaged over the defect's orientations, multiplied by the concentration, and added to the phonon's other rates. A rate that is given for a frequency is a weighted mean over the phonons within about 12% of it, each scaled to it as the fourth power (or within about 20% and as the square, for the pure crystal's). So near a sharp resonance it can be far from the rate at that very frequency. Mass and bonds interfere, so their separate parts don't add up to the whole. A resonance here is a frequency at which one scattering channel's phase shift rises through an odd multiple of π/2, where that channel scatters as strongly as it can. It may be sharp or very broad, and is counted only if the shift goes on by at least 0.1π before it falls back. The shifts are found with the crystal's spectrum smoothed over about 0.2% of its highest frequency, so a resonance that needs a sharper feature of that spectrum, such as a flat band's edge, isn't counted. In 200 tests on coarser grids of frequencies and wavevectors, 96% gave the same result within 3%. In the others the lowest resonance moved by up to 60%, or was found on only one grid.", "The pure crystal was relaxed in each method, at 0 K and with no thermal expansion. HSE06's was relaxed in r²SCAN with the hybrid's change in the forces and stress added, as found in a supercell of 64 atoms.", "Its harmonic force constants come from moving each atom by ±0.02 Å, in r²SCAN in a supercell of 216 atoms. HSE06's and PBEsol's are those, plus the method's own difference from r²SCAN in 64 atoms. Each supercell has one k-point, away from Γ, and a cutoff of 420 eV.", "Its third- and fourth-order constants were fitted to the forces in small, randomly shaken supercells, in r²SCAN and in PBEsol. HSE06 has no fit of its own. It takes r²SCAN's, with the third order multiplied by 1.06, the ratio of the two methods' cubic forces in one shaken supercell.", "The conductivity is the lattice's alone, with three-phonon, four-phonon and natural isotope scattering, and is a mean over directions unless one is named. Relaxation times were summed over a mesh of 29,791 wavevectors, except in the three lowest branches, which our own script summed over 6,000 distinct ones that crowd towards Γ. There the three- and four-phonon rates are interpolated, with the three-phonon ones near Γ calculated on meshes two and four times as fine. For longer waves than were calculated, both are taken to fall as the square of the frequency. What the full solution of the Boltzmann equation adds to the relaxation times' result was taken from a mesh of 9,261 wavevectors, and the tunnelling between branches was added."], "known_error": "This method missed our pass mark against measurements at 300 K. For 11 impurities that give few free carriers, r²SCAN's added thermal resistivity is typically off by a factor of 1.6, either way, where the mark was 1.5. The worst three are off by 2.5 to 3, and the conductivity itself typically by 22%. Of 21 pairs of their samples that differ clearly, 15 are in the right order. A twelfth impurity gave no result. It's much worse for dopants that give free carriers. For five in Si, 3C-SiC and GaN, the measured added resistivity is typically four times r²SCAN's, and can be far more, probably because the carriers' own scattering is left out. So these values aren't those of a crystal with that many free carriers. The change in the force constants is cut off beyond the nearest atoms, in every method alike. Against r²SCAN's own forces for a frozen sound wave, on ten dopants, that put the bonds' part of the scattering off by about 10% in the middle of the acoustic band, and by a typical factor of 1.5 (2.7 at worst) at the lowest frequencies tested, either way. Against published calculations of 12 defects, r²SCAN's added resistivity is within 40% for nine. For three shallow dopants it's about two to four times smaller than theirs, which we haven't explained."}, "results": {"r²SCAN": {"mean_conductivity_at_300_K_without_free_carriers_W_per_m_K": {"pure": 2250, "1e17 per cm³": 2220, "1e18 per cm³": 2060, "1e19 per cm³": 1390, "1e20 per cm³": 449, "1e21 per cm³": 108}, "defects_per_cm3_that_lower_it_by": {"a tenth": 1.2e+18, "half": 1.8e+19}, "with_1e20_defects_per_cm3": {"fall_at_300_K_percent": 80, "added_thermal_resistivity_at_300_K_m_K_per_kW": 1.8, "conductivity_at_300_K_with_part_of_the_scattering_W_per_m_K": {"the change of mass alone": 515, "the change of the bonds alone": 769}, "other_conductivities_W_per_m_K": {"at 200 K": {"pure": 4770, "with_defects": 582}, "at 400 K": {"pure": 1540, "with_defects": 425}, "at 600 K": {"pure": 964, "with_defects": 387}, "with boundaries that limit free paths to 20 nm, at 300 K": {"pure": 77.9, "with_defects": 61.5}, "with boundaries that limit free paths to 100 nm, at 300 K": {"pure": 314, "with_defects": 162}, "with boundaries that limit free paths to 1000 nm, at 300 K": {"pure": 1220, "with_defects": 289}}, "below_which_half_of_the_heat_is_carried_by_relaxation_times_at_300_K": {"frequency_THz": {"pure": 14}, "free_path_nm": {"pure": 500}}, "mean_scattering_rates_of_phonons_at_300_K_per_ns": {"4 THz": {"by_the_defects": 9.7, "by_their_mass_alone": 5.6, "by_their_bonds_alone": 0.26, "in_the_pure_crystal": 4.3}, "6 THz": {"by_the_defects": 1100, "by_their_mass_alone": 93, "by_their_bonds_alone": 1.4, "in_the_pure_crystal": 8.7}, "8 THz": {"by_the_defects": 130, "by_their_mass_alone": 930, "by_their_bonds_alone": 5.0, "in_the_pure_crystal": 13}, "12 THz": {"by_the_defects": 64, "by_their_mass_alone": 110, "by_their_bonds_alone": 53, "in_the_pure_crystal": 19}, "16 THz": {"by_the_defects": 110, "by_their_mass_alone": 61, "by_their_bonds_alone": 200, "in_the_pure_crystal": 21}, "24 THz": {"by_the_defects": 120, "by_their_mass_alone": 76, "by_their_bonds_alone": 110, "in_the_pure_crystal": 40}}}, "lowest_resonance": {"frequency_THz": 6.2}, "the_guest's_neighbours": [{"to": "4 C", "distance_Å": 1.9, "stretching_constant_eV_per_Å2": 29.3}], "C's_neighbours_in_the_pure_crystal": [{"to": "4 C", "distance_Å": 1.54, "stretching_constant_eV_per_Å2": 13.8}], "principal_stiffnesses_against_moving_that_atom_alone_eV_per_Å2": {"In": [47.5, 47.5, 47.5], "C in the pure crystal": [46.2, 46.2, 46.2]}}, "HSE06": {"mean_conductivity_at_300_K_without_free_carriers_W_per_m_K": {"pure": 2510, "1e17 per cm³": 2480, "1e18 per cm³": 2280, "1e19 per cm³": 1530, "1e20 per cm³": 490, "1e21 per cm³": 117}, "defects_per_cm3_that_lower_it_by": {"a tenth": 1.1e+18, "half": 1.7e+19}, "with_1e20_defects_per_cm3": {"fall_at_300_K_percent": 81, "added_thermal_resistivity_at_300_K_m_K_per_kW": 1.6, "conductivity_at_300_K_with_part_of_the_scattering_W_per_m_K": {"the change of mass alone": 550, "the change of the bonds alone": 881}, "other_conductivities_W_per_m_K": {"at 200 K": {"pure": 5440, "with_defects": 634}, "at 400 K": {"pure": 1700, "with_defects": 464}, "at 600 K": {"pure": 1060, "with_defects": 424}, "with boundaries that limit free paths to 20 nm, at 300 K": {"pure": 79.3, "with_defects": 63.2}, "with boundaries that limit free paths to 100 nm, at 300 K": {"pure": 323, "with_defects": 169}, "with boundaries that limit free paths to 1000 nm, at 300 K": {"pure": 1300, "with_defects": 307}}, "below_which_half_of_the_heat_is_carried_by_relaxation_times_at_300_K": {"frequency_THz": {"pure": 14}, "free_path_nm": {"pure": 580}}, "mean_scattering_rates_of_phonons_at_300_K_per_ns": {"4 THz": {"by_the_defects": 9.0, "by_their_mass_alone": 5.2, "by_their_bonds_alone": 0.24, "in_the_pure_crystal": 3.3}, "6 THz": {"by_the_defects": 980, "by_their_mass_alone": 81, "by_their_bonds_alone": 1.3, "in_the_pure_crystal": 6.9}, "8 THz": {"by_the_defects": 140, "by_their_mass_alone": 940, "by_their_bonds_alone": 4.6, "in_the_pure_crystal": 11}, "12 THz": {"by_the_defects": 62, "by_their_mass_alone": 120, "by_their_bonds_alone": 48, "in_the_pure_crystal": 17}, "16 THz": {"by_the_defects": 110, "by_their_mass_alone": 62, "by_their_bonds_alone": 200, "in_the_pure_crystal": 19}, "24 THz": {"by_the_defects": 120, "by_their_mass_alone": 75, "by_their_bonds_alone": 110, "in_the_pure_crystal": 38}}}, "lowest_resonance": {"frequency_THz": 6.3}, "the_guest's_neighbours": [{"to": "4 C", "distance_Å": 1.88, "stretching_constant_eV_per_Å2": 31.4}], "C's_neighbours_in_the_pure_crystal": [{"to": "4 C", "distance_Å": 1.53, "stretching_constant_eV_per_Å2": 15.6}], "principal_stiffnesses_against_moving_that_atom_alone_eV_per_Å2": {"In": [48.7, 48.7, 48.7], "C in the pure crystal": [48.9, 48.9, 48.9]}}, "PBEsol": {"mean_conductivity_at_300_K_without_free_carriers_W_per_m_K": {"pure": 2220, "1e17 per cm³": 2190, "1e18 per cm³": 2030, "1e19 per cm³": 1390, "1e20 per cm³": 457, "1e21 per cm³": 109}, "defects_per_cm3_that_lower_it_by": {"a tenth": 1.2e+18, "half": 1.9e+19}, "with_1e20_defects_per_cm3": {"fall_at_300_K_percent": 79, "added_thermal_resistivity_at_300_K_m_K_per_kW": 1.7, "conductivity_at_300_K_with_part_of_the_scattering_W_per_m_K": {"the change of mass alone": 515, "the change of the bonds alone": 797}, "other_conductivities_W_per_m_K": {"at 200 K": {"pure": 4770, "with_defects": 591}, "at 400 K": {"pure": 1510, "with_defects": 432}, "at 600 K": {"pure": 934, "with_defects": 389}, "with boundaries that limit free paths to 20 nm, at 300 K": {"pure": 79.5, "with_defects": 63.2}, "with boundaries that limit free paths to 100 nm, at 300 K": {"pure": 319, "with_defects": 167}, "with boundaries that limit free paths to 1000 nm, at 300 K": {"pure": 1210, "with_defects": 299}}, "below_which_half_of_the_heat_is_carried_by_relaxation_times_at_300_K": {"frequency_THz": {"pure": 14}, "free_path_nm": {"pure": 490}}, "mean_scattering_rates_of_phonons_at_300_K_per_ns": {"4 THz": {"by_the_defects": 11, "by_their_mass_alone": 6.1, "by_their_bonds_alone": 0.26, "in_the_pure_crystal": 4.1}, "6 THz": {"by_the_defects": 1100, "by_their_mass_alone": 110, "by_their_bonds_alone": 1.4, "in_the_pure_crystal": 8.2}, "8 THz": {"by_the_defects": 120, "by_their_mass_alone": 860, "by_their_bonds_alone": 5.1, "in_the_pure_crystal": 13}, "12 THz": {"by_the_defects": 62, "by_their_mass_alone": 100, "by_their_bonds_alone": 57, "in_the_pure_crystal": 19}, "16 THz": {"by_the_defects": 120, "by_their_mass_alone": 60, "by_their_bonds_alone": 180, "in_the_pure_crystal": 22}, "24 THz": {"by_the_defects": 110, "by_their_mass_alone": 80, "by_their_bonds_alone": 96, "in_the_pure_crystal": 42}}}, "lowest_resonance": {"frequency_THz": 6.1}, "the_guest's_neighbours": [{"to": "4 C", "distance_Å": 1.89, "stretching_constant_eV_per_Å2": 29.5}], "C's_neighbours_in_the_pure_crystal": [{"to": "4 C", "distance_Å": 1.54, "stretching_constant_eV_per_Å2": 14.2}], "principal_stiffnesses_against_moving_that_atom_alone_eV_per_Å2": {"In": [46.0, 46.0, 46.0], "C in the pure crystal": [45.1, 45.1, 45.1]}}}, "agreement": "At 300 K, 1e20 of these defects per cm³ lower the mean conductivity by 80% in r²SCAN, 81% in HSE06 and 79% in PBEsol. So the methods agree closely on the added resistivity, whose largest value is 1.08 times the smallest. Beside that of the C that it replaces, the guest's mean stiffness is 3% higher in r²SCAN, the same in HSE06 and 2% higher in PBEsol. In every method the change of mass alone scatters more than that of the bonds. The lowest resonance is at 6.2 THz in r²SCAN, 6.3 THz in HSE06 and 6.1 THz in PBEsol.", "structure": {"host": {"cell_in_Å": {"r²SCAN": {"a": 3.561}, "HSE06": {"a": 3.543}, "PBEsol": {"a": 3.555}}, "sites_in_r²SCAN": [["C", "8a", 0.125, 0.125, 0.125]], "origin_choice": 2, "starting_structure": "a measured one from the Crystallography Open Database"}, "the_guest's_place_in_r²SCAN_as_fractions_of_the_cell": [0.125, 0.125, 0.125], "nearby_atoms_in_r²SCAN_in_Å_from_the_guest_with_x_along_a_and_y_in_the_plane_of_a_and_b": [["In", 0.0, 0.0, 0.0], ["C", 1.1, -1.1, 1.09], ["C", 1.1, 1.09, -1.1], ["C", -1.09, 1.09, 1.09], ["C", -1.09, -1.1, -1.1], ["C", -0.03, 1.83, 1.83], ["C", -0.03, -1.83, -1.83], ["C", -1.83, -1.84, -0.03], ["C", -1.83, 0.03, 1.83], ["C", 1.84, 1.83, -0.03], ["C", 1.83, 0.03, -1.83], ["C", 0.03, 1.83, -1.84], ["C", -1.83, -0.03, -1.84], ["C", -1.83, 1.83, 0.03], ["C", 0.03, -1.84, 1.83], ["C", 1.83, -1.83, 0.03], ["C", 1.84, -0.03, 1.83]]}, "notes": {"on all the methods": ["These values are for this defect alone, spread at random, with no clusters or precipitates. The higher concentrations may be far more than the crystal can dissolve.", "A charged defect comes with free carriers or with other defects that balance its charge, and their own scattering is left out, as is any heat that carriers conduct. For a shallow dopant, the free carriers can scatter more than the dopant does.", "Spin–orbit coupling is left out.", "In r²SCAN, the added resistivity at 1e20 per cm³ changes by 1.2% without the finest mesh of wavevectors, by relaxation times.", "In the small supercell, one k-point leaves a force of up to 0.16 eV/Å in r²SCAN on the structure that was relaxed with several. So the defect feels its periodic images strongly there, and the other methods' differences from r²SCAN are less sure.", "The pure crystal's own force constants and scattering rates were calculated once beforehand, in 65 core-hours, which the runs below leave out.", "VASP prints its BRMIX warning once in a charged cell's first, rough run, since that starts from neutral atoms' density. That one is harmless."]}, "run_times": ["r²SCAN relaxation in VASP (64 atoms): 132 s on 32 vCPUs (AMD EPYC).", "r²SCAN relaxation in VASP, 2 runs (64 to 216 atoms): 26 to 559 s each on 16 vCPUs (AMD EPYC).", "r²SCAN force constants in VASP, 3 runs (64 to 216 atoms): 263 to 1,072 s each on 16 vCPUs (AMD EPYC, Intel Xeon).", "the change in the force constants, and the supercell's stability, 4 runs: 2 s each on 4 vCPUs (AMD EPYC).", "the T-matrix, and the Boltzmann equation in phono3py, 3 runs: 308 to 323 s each on 16 vCPUs (Intel Xeon).", "the scattering's phase shifts, for any resonances, 3 runs: 94 to 99 s each on 16 vCPUs (AMD EPYC).", "HSE06 relaxation in VASP (64 atoms): 151 s on 16 vCPUs (AMD EPYC).", "HSE06 force constants in VASP (64 atoms): 503 s on 16 vCPUs (Intel Xeon).", "PBEsol relaxation in VASP (64 atoms): 56 s on 16 vCPUs (AMD EPYC).", "PBEsol force constants in VASP (64 atoms): 98 s on 16 vCPUs (Intel Xeon)."]}